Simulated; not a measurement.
{"formula": "BN", "space_group": "R3m", "property": "lattice thermal conductivity", "of": {"temperature_K": 300}, "method": {"name": "the phonons' Boltzmann equation with three-phonon, four-phonon and isotope scattering, and wave-like tunnelling between branches, on forces from r²SCAN+rVV10", "program": "The DFT code, phono3py 4.13 and FourPhonon 1.3, with our own scripts for the force constants", "known_error": "In our test of r²SCAN+rVV10 near 300 K on 14 crystals of layers or chains, and none of molecules, it was typically a factor of 1.4 from the measured value, and mostly too high."}, "notes": ["The conductivity is a mean over directions, for the perfect lattice as it is at 0 K, whether or not that survives to this temperature.", "The force constants were fitted to the forces in 104 randomly displaced supercells, with Born charges found by perturbation theory with r²SCAN.", "Across weak bonds the value is the least sure: in three layered crystals, other random supercells moved it by 11 to 24%, and the ratio of the best direction to the worst by up to 37%.", "The strongest bonds set the cubic forces' share, which says little of a loosely held atom.", "The carriers' medians are weighted by the heat that each mode carries, and that of the free path needn't be the product of the other two. These medians follow whichever modes still carry the heat, so more scattering can raise them.", "The carriers' speed along a direction is only its part that way, and the figures that name no direction are of the mean.", "Branches are counted from the lowest at each wavevector.", "The phonons' mesh has 11,109 wavevectors, and a listed mode's share of the heat is that of all its equivalent wavevectors together. The modes nearest Γ also stand for the longer waves that the mesh misses, so their shares, and those of the lowest frequencies, depend on the mesh.", "The grains' walls are taken to scatter every phonon. The values by axis within one grain include tunnelling.", "Wavevectors q are in the reciprocal axes of the conventional cell.", "The remaining notes are on the crystal's structure and ground state.", "The gap in r²SCAN+rVV10 is typically 20 to 30% too narrow, by our tests."], "structure": {"cell": {"a": 2.5, "c": 9.759}, "sites": [["B", "3a", 0, 0, 0], ["N", "3a", 0, 0, 0.333]], "relaxed_in": "r²SCAN+rVV10", "starting_structure": "a calculated one from the Materials Project"}, "values": {"conductivity_W_per_m_K": 210, "conductivity_by_axis_W_per_m_K": {"a": 320, "b": 320, "c": 9.3}, "isotopically_pure_conductivity_W_per_m_K": 270, "conductivity_in_100_nm_grains_W_per_m_K": 110, "conductivity_by_axis_within_one_100_nm_grain_W_per_m_K": {"a": 160, "b": 160, "c": 3.8}, "frequency_below_which_heat_is_carried_in_100_nm_grains_cm-1": {"50%": 445, "90%": 780}, "percent_of_heat_by_the_lowest_three_branches_in_100_nm_grains": 90, "lattice_thermal_diffusivity_mm2_per_s": 120, "isochoric_heat_capacity_MJ_per_m3_K": 1.85, "heat_carriers": {"median_free_path_nm": 94, "median_speed_km_per_s": 11, "median_lifetime_ps": 7.1, "percent_of_heat_capacity_that_carries_half_the_heat": 6.9}, "heat_carriers_along_the_best_direction": {"median_speed_km_per_s": 10, "median_lifetime_ps": 7.1, "percent_of_heat_capacity_that_carries_half_the_heat": 4.3}, "heat_carriers_along_the_worst_direction": {"median_speed_km_per_s": 3.5, "median_lifetime_ps": 27, "percent_of_heat_capacity_that_carries_half_the_heat": 0.1}, "frequency_below_which_heat_is_carried_cm-1": {"50%": 347, "90%": 726}, "percent_of_heat_by_frequency_cm-1": {"0 to 100": 12, "100 to 200": 20, "200 to 300": 16, "300 to 400": 7, "400 to 500": 6, "500 to 600": 6, "600 to 700": 19, "700 to 800": 8, "800 to 900": 3, "over 900": 3}, "percent_of_heat_by_branch": {"1": 11, "2": 46, "3": 36, "4": 7, "5": 0, "6": 0}, "modes_that_carry_the_most_heat": [{"branch": 2, "at": "q = (1/23, 0, 0)", "equivalent_wavevectors": 6, "frequency_cm-1": 82, "speed_km_per_s": 12, "lifetime_ps": 65, "percent_of_heat": 1.4}, {"branch": 2, "at": "q = (0, 1/23, 1/7)", "equivalent_wavevectors": 6, "frequency_cm-1": 83, "speed_km_per_s": 12, "lifetime_ps": 76, "percent_of_heat": 1.3}, {"branch": 2, "at": "q = (1/23, 0, 1/7)", "equivalent_wavevectors": 6, "frequency_cm-1": 83, "speed_km_per_s": 12, "lifetime_ps": 61, "percent_of_heat": 1.0}, {"branch": 2, "at": "q = (0, 1/23, 2/7)", "equivalent_wavevectors": 6, "frequency_cm-1": 85, "speed_km_per_s": 12, "lifetime_ps": 72, "percent_of_heat": 0.9}, {"branch": 2, "at": "q = (0, 1/23, 3/7)", "equivalent_wavevectors": 6, "frequency_cm-1": 87, "speed_km_per_s": 12, "lifetime_ps": 71, "percent_of_heat": 0.8}, {"branch": 2, "at": "q = (1/23, 0, 2/7)", "equivalent_wavevectors": 6, "frequency_cm-1": 84, "speed_km_per_s": 12, "lifetime_ps": 53, "percent_of_heat": 0.7}, {"branch": 2, "at": "q = (0, 1/23, 4/7)", "equivalent_wavevectors": 6, "frequency_cm-1": 91, "speed_km_per_s": 11, "lifetime_ps": 64, "percent_of_heat": 0.7}, {"branch": 2, "at": "q = (1/23, 0, 4/7)", "equivalent_wavevectors": 6, "frequency_cm-1": 89, "speed_km_per_s": 11, "lifetime_ps": 60, "percent_of_heat": 0.6}], "heat_capacity_weighted_anharmonic_linewidth_percent_of_frequency": 0.43, "cubic_forces_at_classical_thermal_displacements_percent_of_harmonic": 9, "four_phonon_percent_of_heat_carrying_phonons_scattering": 8, "tunnelling_percent_of_conductivity": 0}, "measured": ["Measured on BN (cubic, F-43m): thermal conductivity 6 W/(cm K) (300 K).", "Measured on BN (P63/mmc): thermal conductivity 390 W/(m K) (polycrystal, in the basal plane, 295 K, steady state).", "Measured on BN (hexagonal (α-BN), P63/mmc): thermal conductivity 2.9 W/(m K) (along c).", "Measured on BN (cubic, F-43m): thermal conductivity 6 W/(cm K) (polycrystal).", "Measured on BN (h-BN, P63/mmc): thermal conductivity 390 W/(m K) (in the basal plane, 298 K).", "Measured on BN (P63/mmc): thermal conductivity 4.8 W/(m K) (along c, 295 K, time-domain thermoreflectance).", "Measured on BN (adamantine): thermal conductivity 760 W/(m K) (single crystal, 298 K).", "Measured on BN (hexagonal): thermal conductivity 0.62 W/(cm K), or 62 W/(m K) (in the basal plane, 293 K, pyrolytic (CVD), turbostratic).", "Measured on BN (P63/mmc): thermal conductivity 3.3 W/(m K) (along c, 295 K, thermoreflectance)."], "ground_state": {"method": "r²SCAN+rVV10", "program": "dft", "energy_above_hull_meV_per_atom": 0, "magnetic_order": "none"}, "notes_on_the_results": {"notes": ["The conductivity would be 25% higher without four-phonon scattering, and 19% lower in the relaxation-time approximation. The rise without four-phonon scattering is more than those collisions' share suggests, partly since it rests on modes with little other scattering, which are sampled coarsely.", "Our own correction for the longest sound waves, which phono3py's mesh samples poorly, gives 3% of the conductivity.", "By the fitted force constants, the lowest optical mode at Γ is 762 cm⁻¹, moving the atoms mostly along c, with 56% of its kinetic energy on B and 44% on N; and the lowest mode of the waves that double the cell, at q = (0, 0, 3/2), is 57 cm⁻¹, moving the atoms mostly perpendicular to c, with 56% of its kinetic energy on N and 44% on B. A mode can be low because its atoms are heavy, so these shares needn't show which atom is held most loosely.", "A separate calculation of its harmonic spectrum, by frozen waves, found no imaginary mode at its own wavevectors."]}, "run_times": {"this_property": ["Drawing of randomly displaced supercells: 1 s on 4 vCPUs (AMD EPYC).", "r²SCAN+rVV10 single point, 104 runs: from 2 s (18 atoms, 12 k-points) to 11 s (30 atoms, 20 k-points) on 4 vCPUs (AMD EPYC), summing to 10 min.", "r²SCAN+rVV10 single point, 4 runs (30 atoms): from 3 s to 6 s (both of those: 3×3×3 k-mesh) on 16 vCPUs (AMD EPYC), summing to 18 s.", "r²SCAN DFPT permittivity and Born charges with their ground state (2 atoms, 675 k-points, further k-points of its own for the field's response): 6 s on 4 vCPUs (AMD EPYC).", "phono3py and FourPhonon, phonon Boltzmann transport with three-phonon scattering and randomly sampled four-phonon processes, after a fit of force constants to given forces (2 atoms, 11,109 three-phonon q-points): 10 min on 16 vCPUs (AMD EPYC).", "Together these used 3.5 vCPU-hours."]}}